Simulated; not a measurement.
{"formula": "CsAuAsS3", "space_group": "C2/m", "property": "electric field gradients and quadrupole couplings", "method": {"name": "r²SCAN+rVV10", "program": "dft", "known_error": "These runs use's own PAW data, which differ from the ground state's."}, "notes": ["The gradients are for atoms at rest. Vzz is the tensor's principal value of largest size. A coupling is the size of eQVzz/h, for the isotope's tabulated quadrupole moment Q (Stone, IAEA, INDC(NDS)-0833, 2021). A site's number counts its element's sites in the structure's order.", "Spin–orbit coupling is left out, which can move the gradients at and beside Au. In our tests it moved some heavy elements' by next to nothing, and Bi's in Bi₂Se₃ by over half.", "The remaining notes are on the crystal's structure and ground state.", "The gap in r²SCAN+rVV10 is typically 20 to 30% too narrow, by our tests."], "caution": "Some of these results are doubtful; see the notes after them.", "values": {"sites": {"Cs": {"Vzz_1e21_V_per_m2": 3.71, "asymmetry": 0.69, "isotope": "133Cs", "quadrupole_coupling_size_MHz": 0.308, "highest_NQR_line_MHz": 0.063}, "Au": {"Vzz_1e21_V_per_m2": -53.9, "asymmetry": 0.1, "Vzz_axis": "towards a neighbouring S", "isotope": "197Au", "quadrupole_coupling_size_MHz": 713, "highest_NQR_line_MHz": 357}, "As": {"Vzz_1e21_V_per_m2": -5.27, "asymmetry": 0.18, "isotope": "75As", "quadrupole_coupling_size_MHz": 39.7, "highest_NQR_line_MHz": 19.9}, "S1": {"Vzz_1e21_V_per_m2": 23.5, "asymmetry": 0.15, "isotope": "33S", "quadrupole_coupling_size_MHz": 39.4, "highest_NQR_line_MHz": 19.8}, "S2": {"Vzz_1e21_V_per_m2": 19.2, "asymmetry": 0.89, "isotope": "33S", "quadrupole_coupling_size_MHz": 32.1, "highest_NQR_line_MHz": 18.1}}}, "structure": {"cell": {"a": 12.618, "b": 7.18, "c": 8.16, "beta": 113.89}, "sites": [["Cs", "4i", 0.2076, 0, 0.7303], ["Au", "4g", 0, 0.237, 0], ["As", "4i", 0.4665, 0, 0.3343], ["S", "4i", 0.2846, 0, 0.2069], ["S", "8j", 0.0547, 0.2449, 0.3041]], "relaxed_in": "r²SCAN+rVV10", "starting_structure": "a calculated one from the Alexandria database"}, "ground_state": {"method": "r²SCAN+rVV10", "program": "dft", "energy_above_hull_meV_per_atom": 13, "magnetic_order": "none"}, "notes_on_the_results": {"notes": ["By Löwdin's projections in the DFT code, Au's d orbitals hold 9.66 electrons, and dxy + dx²−y² − (dxz + dyz)/2 − dz² is +0.26, with z along the axis of Vzz. These counts move charge from anions to cations, so they compare only between sites with like neighbours, and to about 0.03 electron. A positive imbalance makes Vzz more positive, but uneven p orbitals, which aren't counted, often outweigh it.", "The gradient at Au is less sure than the known error says. Those of linear gold(I) were 11 to 38% too small, and those of square-planar gold(III) up to 1.9 mm/s off, most of all where the measured one is near zero.", "Where the asymmetry is near 1, Vzz's sign and axis say little."]}, "run_times": {"this_property": ["r²SCAN+rVV10 single point with electric field gradients (12 atoms, 120 k-points): 44 s on 4 vCPUs (Intel Xeon).", "r²SCAN+rVV10 single point (12 atoms, 120 k-points): 11 s on 16 vCPUs (Intel Xeon).", "Together these used 5.9 vCPU-minutes."]}}